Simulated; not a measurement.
{"formula": "Ag2CdGeTe2Se2", "space_group": "Fmm2", "property": "dielectric response", "method": {"name": "r²SCAN perturbation theory for the field, and r²SCAN+rVV10 finite displacements for the vibrations, at 0 K", "program": "dft", "known_error": "In our tests against measurements, in r²SCAN, electronic permittivities were typically 5% off (81 crystals)."}, "notes": ["HSE06, or a U, can also open a gap in a crystal that is really a metal, and an insulator's response then doesn't apply to it.", "The remaining notes are on the crystal's structure and ground state.", "The ground state's two gaps alone don't show whether spin–orbit coupling has inverted the bands.", "r²SCAN+rVV10 puts Cu's and Ag's filled d levels too high, so such a compound's gap is typically 0.6 to 1.1 eV too narrow, and can close."], "structure": {"cell": {"a": 8.509, "b": 8.783, "c": 12.304}, "sites": [["Ag", "8b", 0.25, 0.25, 0], ["Cd", "4a", 0, 0, 0.228], ["Ge", "4a", 0, 0, 0.7314], ["Te", "8c", 0, 0.2349, 0.8582], ["Se", "8d", 0.2265, 0, 0.6141]], "relaxed_in": "r²SCAN+rVV10", "starting_structure": "a calculated one from the Open Quantum Materials Database"}, "values": {"static_permittivity": null, "electronic_permittivity": null, "ionic_permittivity": null, "refractive_index": null, "principal_refractive_indices": null, "birefringence": null, "reflectance_below_the_gap": null, "electronic_polarisability_Å3_per_formula_unit": null, "static_permittivity_tensor": null, "electronic_permittivity_tensor": null, "born_charges_e": null, "infrared_active_frequencies_cm-1": null, "permittivity_that_each_adds": null, "other_optical_frequencies_cm-1": null, "highest_polar_longitudinal_frequency_cm-1": null}, "ground_state": {"method": "r²SCAN+rVV10", "program": "dft", "energy_above_hull_meV_per_atom": 44, "magnetic_order": "none"}, "notes_on_the_results": {"notes": ["No permittivity is given. In r²SCAN+rVV10 the crystal has no gap, so it screens a steady field completely.", "The crystal has no gap in r²SCAN+rVV10, and a separate run found one of 0.48 eV in HSE06. Band gap in HSE06, with spin–orbit coupling: 0.38 eV, against 0.48 eV without it."]}}